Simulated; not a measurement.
{"formula": "LaRhAu2", "space_group": "I4/mmm", "property": "plasma frequency and Fermi velocity", "method": {"name": "r²SCAN", "program": "The DFT code and BoltzTraP2 26.3.1", "known_error": "In our tests on 28 metals, its plasma frequencies missed the measured ones by 13% in the median and were mostly too high, most of all in the magnets Fe and FeSn, at 1.7 and 2.6 times the measured."}, "notes": ["BoltzTraP2 interpolated the bands from 264 irreducible k-points. The sums over the Fermi surface are at 300 K, without spin–orbit coupling. The plasma frequency is Drude's, unscreened. All electrons are taken to have one mean free path λ, which isn't calculated. Correlations that make electrons heavier are left out."], "values": {"plasma_frequency_eV": 3.67, "rms_fermi_velocity_1e5_m_per_s": 7.29, "resistivity_times_mean_free_path_1e-16_ohm_m2": 27.2, "lowest_plasma_frequency_eV": 3.66, "highest_plasma_frequency_eV": 3.69, "resistivity_times_mean_free_path_along_best_axis_1e-16_ohm_m2": 27.2, "resistivity_times_mean_free_path_along_worst_axis_1e-16_ohm_m2": 27.2}, "structure": {"cell": {"a": 4.035, "c": 9.734}, "sites": [["La", "2a", 0, 0, 0], ["Rh", "2b", 0, 0, 0.5], ["Au", "4d", 0, 0.5, 0.25]], "relaxed_in": "r²SCAN", "starting_structure": "a calculated one from the Alexandria database"}, "ground_state": {"method": "r²SCAN", "program": "dft", "energy_above_hull_meV_per_atom": 87, "magnetic_order": "none"}, "notes_on_the_results": {"notes": ["The plasma frequency is 3.66 eV in the ab plane and 3.69 along c, with a root mean square of 3.67. On their own k-mesh, these sums have 0.19 states per eV and atom at the Fermi level."]}, "run_times": {"this_property": ["r²SCAN single point with band energies, 3 runs (4 atoms, 576 k-points): from 4 s (bands at 100 k-points) to 28 s (bands at 320 k-points) on 4 vCPUs, summing to 39 s.", "BoltzTraP2, band interpolation and Boltzmann transport, 2 runs (4 atoms, 2 bands): 6 s (100 irreducible k-points) and 8 s (264 irreducible k-points) on 4 vCPUs (AMD EPYC).", "Together these used 3.5 vCPU-minutes."]}}